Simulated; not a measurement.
{"formula": "RbKPt2O4", "space_group": "Amm2", "property": "magnetocrystalline anisotropy and orbital moments", "method": {"name": "r²SCAN with spin–orbit coupling, in the projected form, by second variation, and then self-consistently, without the spins' canting", "program": "dft", "known_error": "Our tests hardly cover such a crystal, and so don't give its error. r²SCAN has no unique form for spins that can tilt. On 60 random magnets with small cells, in the DFT code but with older PAW data and coarser k-meshes, the spin–orbit part in its multicollinear form, which we trust less, differed from the projected form's by a median of 21%, and had the other sign for 6."}, "notes": ["These values belong to the calculated collinear order, which may well not be the real one, and another order would have others.", "With 4d and 5d ions we have set three insulators against measurements, whose sizes are uncertain by a factor of two or three. For SrRu₂O₆ and NaOsO₃ r²SCAN gave the measured easy axis, but a smaller size, by up to about five times, or fifteen with canting left out. For (NH₄)₂ReF₆, with rubidium standing in for its ammonium, it gave about twice the size that a powder's susceptibility suggests, and the other sign.", "The anisotropy is for 0 K, and includes the dipolar energy. We haven't tested the orbital moments against measurements.", "The remaining notes are on the crystal's structure and ground state.", "The magnetic orders were compared without spin–orbit coupling, which is strong on Pt, and can change which is lowest.", "r²SCAN can choose the wrong magnetic order, or give one to a crystal that really has none."], "caution": "Some of these results are doubtful; see the notes after them.", "structure": {"cell": {"a": 6.048, "b": 4.659, "c": 11.768}, "sites": [["Rb", "2a", 0, 0, 0], ["K", "2b", 0.5, 0, 0.3967], ["Pt", "2a", 0, 0, 0.7], ["Pt", "2b", 0.5, 0, 0.6946], ["O", "4c", 0.2481, 0, 0.59], ["O", "4c", 0.2582, 0, 0.8041]], "relaxed_in": "r²SCAN", "starting_structure": "a calculated one from the Open Quantum Materials Database"}, "values": {"anisotropy_constant_MJ_per_m3": 0.91, "anisotropy_energy_meV_per_magnetic_atom": 0.94, "easy_axis": "[−0.07 1 0]", "hard_axis": "[0.30 0.05 1]", "direction_is_clear_of_the_known_error": null, "orbital_moments_μB": {"spins along [−0.07 1 0]": {"Pt2": 0.122, "O1": 0.001, "O2": 0.001}, "spins along [1 0.12 −0.08]": {"Pt2": 0.231, "O1": 0.031, "O2": 0.031}}}, "ground_state": {"method": "r²SCAN", "program": "dft", "energy_above_hull_meV_per_atom": 33, "magnetic_order": "antiferromagnetic"}, "notes_on_the_results": {"notes": ["In the calculated order, spins are opposed in all of the Pt2–Pt2 pairs at 4.66 Å and in all at 6.05 Å. An element's sites are numbered as they come in the structure. The real crystal's pattern can be another.", "These values may be far off, even in sign, since it is an insulator whose Pt has 4 of one spin's d orbitals, and 2 of the other's, over 80% full.", "Spin–orbit coupling is added to the collinear state by second variation, and then self-consistently. In r²SCAN the spin moments within atomic spheres are Pt2 ±0.40, O1 ±0.19, O2 ±0.19 μB. Without spin–orbit coupling, and on a rough k-mesh, the gap is about 0.5 eV. With the coupling, the narrowest in the self-consistent runs is 0.37 eV.", "The easiest direction comes out as [−0.07 1 0]. Spins along [1 0.12 −0.08] cost 0.94 meV per magnetic atom more, and along [0.30 0.05 1], the hardest, 2.04. The barrier between the first two is K = 0.91 MJ/m³, to within about 0.01 from the k-points and their smearing. The order has less symmetry than the crystal, and this is for the domain whose spins are reversed by the shortest step along [0 1 −1] and kept by that along [011].", "In meV per magnetic atom, the energy along [1 0.12 −0.08] less that along [−0.07 1 0] is made of +1.04 from spin–orbit coupling in second variation, −0.10 from making it self-consistent and +0.00 from the dipolar fields between the atoms (without a sample's shape). Half the change in each element's spin–orbit energy is Rb +0.00, K +0.00, Pt +1.13, O −0.02. That splits what two elements cause together equally between them, and would add up to the first part if second order were exact.", "Orbital moments are means over a site's atoms, projected on orthogonalised (Löwdin) atomic orbitals, in second variation, and positive where parallel to the atom's spin.", "The dipolar part is summed over the spin density of the run without spin–orbit coupling. It leaves out each atom's field on itself, taking an atom to be all the points that lie nearest to it.", "In its projected form, r²SCAN sees the spin density only along the direction that is being tested, so a tilt of the spins away from that direction has no exchange field. Symmetry lets the spins cant when they lie along some of these directions. The projected form leaves out the energy of that canting, which can exceed the whole anisotropy, and reverse its sign. Second variation in the multicollinear form, which includes canting but can also give an ion a false anisotropy, above all one of spin ½, would make the whole energy along [1 0.12 −0.08] less that along [−0.07 1 0] +10.59 meV per magnetic atom, in place of +0.94.", "The finest k-mesh has 1,215 points, with a smearing of 0.05 eV. The directions are compared by their free energies at that smearing. The PAW data and the cutoff, of 627 eV, are the defaults of the DFT code.", "The remaining notes are on the crystal's structure and ground state.", "A non-collinear magnetic order, of which none was calculated, is likely to be lower.", "Without a U, the gap in r²SCAN of a compound with moments on an open d shell can be several times too narrow."]}, "run_times": {"this_property": ["r²SCAN single point (16 atoms, 45 k-points, spin-polarised): 26 s on 16 vCPUs (Intel Xeon).", "NumPy and SciPy, dipolar sum over the spin density: 6 s on 16 vCPUs (Intel Xeon).", "r²SCAN single point with force-theorem magnetic anisotropy, continued from the converged state, 2 runs (16 atoms, 45 k-points, spin-polarised): 3.9 min (360-point k-mesh for the non-self-consistent bands) and 10 min (1,215-point k-mesh for the non-self-consistent bands) on 16 vCPUs (Intel Xeon).", "r²SCAN+SOC single point, 6 runs (16 atoms, 360 k-points, non-collinear): 4.2 to 23 min each on 16 vCPUs (Intel Xeon), summing to 51 min.", "r²SCAN single point with force-theorem magnetic anisotropy (16 atoms, 45 k-points, 360-point k-mesh for the non-self-consistent bands, spin-polarised): 6.0 min on 16 vCPUs (Intel Xeon).", "Together these used 19 vCPU-hours."]}}